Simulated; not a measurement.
{"formula": "C12H9BrCl2N2O4", "space_group": "P-1", "property": "effective masses", "method": {"name": "r²SCAN+rVV10 without spin–orbit coupling or phonons, as the bare bands' conductivity masses, averaged over each edge's carriers at 300 K", "program": "The DFT code and BoltzTraP2 26.3.1"}, "notes": ["A carrier's mass is the harmonic mean over directions.", "The distance to the next band is the least at one k-point, among the states within 0.1 eV of the edge.", "A density-of-states mass gives the effective density of states at 300 K, and can lie under the conductivity mass where a band isn't parabolic.", "Coordinates of k are in the reciprocal axes of the conventional cell.", "The remaining notes are on the crystal's structure and ground state.", "In a crystal of molecules, the gap in r²SCAN+rVV10 was typically 35 to 45% narrower than by G₀W₀ in our tests."], "values": {"electron_mass_mₑ": 16, "electron_masses_by_direction_mₑ": {"at 9° from [11−1]": 11, "at 9° from [011]": 17, "at 19° from the normal to the bc plane": 25}, "electron_density_of_states_mass_mₑ": 9.8, "effective_density_of_conduction_states_at_300_K_per_cm3": 7.7e+20, "conduction_bottom_at": "near k = (0.36, 0.56, 0.06)", "distance_to_the_next_conduction_band_eV": 0.0, "hole_mass_mₑ": 7.5, "hole_masses_by_direction_mₑ": {"at 16° from [10−1]": 3.8, "at 10° from [101]": 8.9, "at 2° from the normal to the ac plane": 38}, "hole_density_of_states_mass_mₑ": 5.9, "effective_density_of_valence_states_at_300_K_per_cm3": 3.6e+20, "valence_top_at": "zone-boundary point k = (0.5, 0.5, 0)", "distance_to_the_next_valence_band_eV": 0.07}, "structure": {"cell": {"a": 7.483, "b": 8.945, "c": 11.951, "alpha": 76.07, "beta": 77.04, "gamma": 66.21}, "sites": [["C", "2i", 0.026, 0.1621, 0.0937], ["C", "2i", 0.051, 0.0575, 0.8036], ["C", "2i", 0.0512, 0.2199, 0.7443], ["C", "2i", 0.0962, 0.9882, 0.1203], ["C", "2i", 0.1049, 0.4935, 0.2588], ["C", "2i", 0.1639, 0.7809, 0.8477], ["C", "2i", 0.308, 0.1063, 0.3665], ["C", "2i", 0.3359, 0.773, 0.5544], ["C", "2i", 0.34, 0.6644, 0.3938], ["C", "2i", 0.391, 0.8957, 0.7108], ["C", "2i", 0.4476, 0.827, 0.6097], ["C", "2i", 0.4552, 0.0635, 0.2731], ["H", "2i", 0.021, 0.5248, 0.7589], ["H", "2i", 0.1025, 0.4727, 0.3526], ["H", "2i", 0.1642, 0.0974, 0.3875], ["H", "2i", 0.2422, 0.4115, 0.2173], ["H", "2i", 0.2336, 0.7799, 0.3547], ["H", "2i", 0.2637, 0.5848, 0.4474], ["H", "2i", 0.2952, 0.2042, 0.5144], ["H", "2i", 0.4502, 0.6023, 0.3268], ["H", "2i", 0.4534, 0.008, 0.2029], ["O", "2i", 0.0973, 0.6587, 0.2079], ["O", "2i", 0.1697, 0.2454, 0.661], ["O", "2i", 0.1629, 0.7915, 0.5859], ["O", "2i", 0.4463, 0.701, 0.4628], ["N", "2i", 0.2105, 0.912, 0.7847], ["N", "2i", 0.3676, 0.1729, 0.4352], ["Br", "2i", 0.3479, 0.8554, 0.0608], ["Cl", "2i", 0.1453, 0.2828, 0.0055], ["Cl", "2i", 0.3279, 0.5834, 0.8556]], "relaxed_in": "r²SCAN+rVV10", "starting_structure": "a measured one from the Crystallography Open Database"}, "ground_state": {"method": "r²SCAN+rVV10", "program": "dft", "energy_above_hull_meV_per_atom": 327, "magnetic_order": "none"}, "notes_on_the_results": {"notes": ["The conduction band comes within 0.02 eV of its bottom at the zone-boundary point k = (0.5, 0.5, 0) too."], "on_the_method": {"known_error": "We have no test on crystals of molecules or on bands as narrow as its electrons' and holes', whose masses depend strongly on the functional, and whose real carriers often hop as small polarons."}}, "run_times": {"this_property": ["r²SCAN+rVV10 single point with band energies, 5 runs (60 atoms, 18 k-points): from 16 s (bands at 1 k-point) to 2.2 min (bands at 320 k-points) on 16 vCPUs (Intel Xeon), summing to 6.0 min.", "BoltzTraP2, band interpolation and Boltzmann transport (60 atoms, 8 bands, 300 irreducible k-points): 2 s on 4 vCPUs (AMD EPYC).", "Together these used 95 vCPU-minutes."]}}